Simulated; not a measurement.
{"material": "amorphous Al₀.₅Ti₀.₅O₁.₂₇N₀.₃₂ on GaN", "family": "amorphous insulators on GaN and silicon carbide", "design": {"channel": "GaN", "host": "Ti", "guest": "Al", "share": 0.5, "nitrogen": 0.2}, "what": "one cell of amorphous Al₀.₅Ti₀.₅O₁.₂₇N₀.₃₂", "formula": "Al22Ti22N14O56", "method": "Quenched from the melt with the learned potential PET-MAD, which also gave the vibrations, and relaxed with its cell in r²SCAN (our DFT code). The gap with vibrations is from one snapshot, so its difference from the gap at rest is noisy. A gap is at Γ. It passes over one filled level for every 20 anions, and up to as many empty ones that are spread over fewer than ten atoms. The optical permittivity is from r²SCAN in VASP.", "check_against_measurements": {"summary": "Barriers for holes were compared with 18 photoemission values from three groups, mostly of simple oxides on GaN. A change of insulator within one group's values was 0.63 eV off, against 1.03 eV for predicting no change, but among the metal oxides alone it was hardly better than predicting no change. Barriers for electrons failed the same check (1.6 eV off, no better than no change), and oxynitrides, the interface's own dipole and the other properties are unchecked.", "properties": {"barrier for holes": {"bar": "missed, with an error in a change of 0.63 eV, where 0.5 was allowed and predicting no change gives 1.03", "least_change_taken_as_resolved": "0.65 eV"}}, "failed": {"barrier for electrons": "an error in a change of 1.63 eV, against a bar of 0.50 and 1.60 for predicting no change"}}, "known_limit": "Against 12 measured cases on GaN and SiC, ten of this method's conduction edges were within about 0.8 eV, as often high as low. MgO's was about 3 eV too low, and that of an oxide of Al and Ti 1.5 eV too high. So a change in the barrier for electrons between insulators was no better than predicting none.", "caveats": ["By our own rule, a cell is partly crystallised if its cations' strongest Bragg peak is over half a perfect crystal's. Glassy ones have 0.15 to 0.4 of it, and some lie between.", "The hybrid's gaps of these glasses can miss those of real films by about 2 eV either way. Silica's is 9.9 eV against a measured 8.9 (Afanas'ev and Stesmans, 2000), and MgO's barriers on GaN are 2.3 eV for holes and 0.1 for electrons, against a measured 1.2 and 2.8 (Supardan and colleagues, 2019)."], "quench_ps": 14.7, "partly_crystallised": false, "density_g_cm3": 3.282, "optical_permittivity_zz": 4.181, "gap_ev": {"r2scan": 2.936, "hse06": 4.052, "dielectric_dependent_pbe0": 4.715, "dielectric_dependent_pbe0_with_vibrations": 4.634}, "cations": {"Al": {"anions_around": 4.5, "median_bond_angstrom": 1.826}, "Ti": {"anions_around": 5.227, "median_bond_angstrom": 1.94}}, "largest_force_left_ev_angstrom": 0.038, "structure_from_learned_potential": {"lattice_angstrom": [[11.159, 0.0, 0.0], [0.0, 11.159, 0.0], [0.0, 0.0, 11.159]], "sites_fractional": [["Ti", 0.3077, 0.3073, 0.1475], ["Al", 0.2686, 0.3248, 0.847], ["Al", 0.7355, 0.7488, 0.6944], ["Al", 0.3432, 0.0809, 0.687], ["Ti", 0.022, 0.7966, 0.7566], ["O", 0.1843, 0.7335, 0.5269], ["O", 0.0574, 0.0041, 0.1534], ["N", 0.7239, 0.1849, 0.4904], ["Ti", 0.3436, 0.5406, 0.9978], ["O", 0.8055, 0.536, 0.3094], ["O", 0.9423, 0.6085, 0.1597], ["O", 0.0129, 0.4037, 0.2583], ["Al", 0.0867, 0.6014, 0.5401], ["O", 0.3647, 0.9239, 0.7185], ["O", 0.81, 0.1925, 0.8941], ["O", 0.0073, 0.7488, 0.9802], ["O", 0.6077, 0.5923, 0.4162], ["O", 0.3398, 0.7093, 0.7505], ["O", 0.6035, 0.0594, 0.2392], ["Al", 0.3086, 0.7963, 0.6092], ["O", 0.4546, 0.9466, 0.9287], ["Ti", 0.8005, 0.8187, 0.3914], ["Al", 0.7766, 0.6244, 0.1745], ["Al", 0.6046, 0.9451, 0.8613], ["O", 0.949, 0.9509, 0.9593], ["O", 0.2596, 0.3616, 0.0008], ["Ti", 0.114, 0.2844, 0.5989], ["N", 0.8291, 0.9862, 0.365], ["O", 0.201, 0.1078, 0.6278], ["Al", 0.6584, 0.2479, 0.8747], ["O", 0.0359, 0.6446, 0.6949], ["Ti", 0.1013, 0.2968, 0.3367], ["Ti", 0.8765, 0.2703, 0.1808], ["O", 0.3914, 0.5426, 0.4324], ["O", 0.7178, 0.3102, 0.2048], ["N", 0.3652, 0.7099, 0.265], ["N", 0.898, 0.4107, 0.7531], ["Ti", 0.1186, 0.7933, 0.3578], ["O", 0.9444, 0.5704, 0.4736], ["Ti", 0.685, 0.0522, 0.3834], ["O", 0.1382, 0.4665, 0.61], ["Al", 0.7768, 0.5715, 0.4605], ["O", 0.4148, 0.4749, 0.1275], ["Al", 0.4276, 0.5777, 0.7692], ["Ti", 0.051, 0.4814, 0.7642], ["N", 0.9634, 0.7946, 0.3554], ["O", 0.9269, 0.3442, 0.0462], ["O", 0.4912, 0.3314, 0.4968], ["N", 0.3279, 0.9671, 0.2346], ["Ti", 0.2259, 0.0586, 0.1363], ["Al", 0.2845, 0.0078, 0.3932], ["O", 0.6581, 0.5211, 0.1118], ["O", 0.329, 0.7262, 0.0044], ["O", 0.8481, 0.1217, 0.1244], ["O", 0.0628, 0.5233, 0.9173], ["O", 0.1295, 0.3177, 0.7705], ["Al", 0.2993, 0.8129, 0.1461], ["Ti", 0.5921, 0.2231, 0.5816], ["O", 0.1659, 0.8477, 0.8161], ["O", 0.3406, 0.9238, 0.5089], ["O", 0.0174, 0.8956, 0.6356], ["O", 0.4582, 0.7519, 0.5502], ["O", 0.7693, 0.7205, 0.5392], ["N", 0.1869, 0.2026, 0.219], ["O", 0.2253, 0.925, 0.016], ["Ti", 0.7386, 0.4518, 0.7159], ["O", 0.6454, 0.2967, 0.7199], ["O", 0.129, 0.602, 0.3515], ["Al", 0.0701, 0.8817, 0.0484], ["Ti", 0.9848, 0.0224, 0.3007], ["Al", 0.081, 0.021, 0.5688], ["N", 0.4653, 0.285, 0.2438], ["O", 0.7154, 0.4542, 0.552], ["N", 0.3651, 0.1468, 0.0827], ["O", 0.5556, 0.2696, 0.9997], ["O", 0.7616, 0.6952, 0.0157], ["O", 0.7179, 0.4082, 0.8993], ["Al", 0.3684, 0.2967, 0.3945], ["Ti", 0.3169, 0.8384, 0.8734], ["Al", 0.5376, 0.4852, 0.5148], ["Ti", 0.446, 0.1241, 0.9352], ["O", 0.4942, 0.0912, 0.6136], ["N", 0.5009, 0.5866, 0.9211], ["O", 0.5182, 0.5181, 0.6631], ["Ti", 0.5795, 0.3635, 0.1409], ["N", 0.1196, 0.9807, 0.4079], ["O", 0.2683, 0.396, 0.299], ["O", 0.7172, 0.6077, 0.7732], ["O", 0.5962, 0.1035, 0.8525], ["O", 0.9968, 0.3331, 0.4914], ["O", 0.1421, 0.795, 0.1846], ["Al", 0.8716, 0.342, 0.9034], ["Al", 0.8349, 0.0591, 0.9823], ["Al", 0.0526, 0.6095, 0.0492], ["Ti", 0.4668, 0.6795, 0.3981], ["N", 0.9585, 0.1872, 0.3258], ["O", 0.199, 0.5705, 0.1138], ["O", 0.7341, 0.7552, 0.2624], ["O", 0.6209, 0.9181, 0.459], ["N", 0.353, 0.1863, 0.8161], ["N", 0.6183, 0.863, 0.7191], ["O", 0.3199, 0.4762, 0.8286], ["Al", 0.8471, 0.8154, 0.9498], ["Al", 0.9682, 0.5497, 0.3109], ["O", 0.9829, 0.1421, 0.5887], ["O", 0.2226, 0.2813, 0.476], ["Al", 0.8914, 0.2103, 0.4794], ["Ti", 0.2709, 0.5664, 0.2676], ["Ti", 0.5213, 0.9093, 0.593], ["Ti", 0.6585, 0.5719, 0.9487], ["O", 0.3845, 0.1332, 0.3932], ["Ti", 0.4531, 0.1092, 0.235], ["O", 0.855, 0.7946, 0.7912], ["O", 0.7307, 0.936, 0.9567]]}, "structure_after_r2scan": {"lattice_angstrom": [[10.948, -0.05, -0.073], [-0.05, 11.245, -0.162], [-0.073, -0.162, 11.257]], "sites_fractional": [["Ti", 0.3053, 0.3052, 0.1472], ["Al", 0.2657, 0.3264, 0.848], ["Al", 0.7307, 0.7454, 0.6951], ["Al", 0.342, 0.0809, 0.6895], ["Ti", 0.0191, 0.7987, 0.7465], ["O", 0.1867, 0.7316, 0.5297], ["O", 0.0558, 0.0002, 0.1538], ["N", 0.7211, 0.1806, 0.4881], ["Ti", 0.3412, 0.5395, 0.0026], ["O", 0.8016, 0.5479, 0.3134], ["O", 0.9381, 0.6031, 0.16], ["O", 0.006, 0.4056, 0.2643], ["Al", 0.0917, 0.5978, 0.5424], ["O", 0.3509, 0.9254, 0.7185], ["O", 0.8155, 0.1941, 0.8887], ["O", 0.9986, 0.7491, 0.9928], ["O", 0.6078, 0.5888, 0.4234], ["O", 0.3428, 0.7126, 0.7538], ["O", 0.6092, 0.0587, 0.2383], ["Al", 0.3116, 0.798, 0.6119], ["O", 0.4534, 0.9493, 0.9259], ["Ti", 0.8001, 0.8107, 0.3912], ["Al", 0.773, 0.6275, 0.1764], ["Al", 0.6037, 0.948, 0.8589], ["O", 0.9532, 0.9527, 0.953], ["O", 0.2634, 0.3622, 0.0006], ["Ti", 0.1156, 0.2846, 0.5975], ["N", 0.8369, 0.9764, 0.3624], ["O", 0.2033, 0.1122, 0.622], ["Al", 0.6606, 0.2494, 0.8731], ["O", 0.0371, 0.6423, 0.6937], ["Ti", 0.1006, 0.3027, 0.3379], ["Ti", 0.8806, 0.2724, 0.1759], ["O", 0.3884, 0.5439, 0.4272], ["O", 0.7216, 0.3157, 0.2031], ["N", 0.3694, 0.7096, 0.2684], ["N", 0.9014, 0.412, 0.7516], ["Ti", 0.1184, 0.7881, 0.3583], ["O", 0.9481, 0.5624, 0.4768], ["Ti", 0.6907, 0.0447, 0.3814], ["O", 0.1457, 0.4652, 0.6115], ["Al", 0.7795, 0.5687, 0.4667], ["O", 0.4119, 0.4781, 0.1351], ["Al", 0.4185, 0.5754, 0.7723], ["Ti", 0.0571, 0.4857, 0.7646], ["N", 0.9611, 0.7698, 0.3603], ["O", 0.9354, 0.3438, 0.0445], ["O", 0.4912, 0.332, 0.4957], ["N", 0.3317, 0.9687, 0.2337], ["Ti", 0.2267, 0.0569, 0.135], ["Al", 0.2899, 0.0053, 0.3932], ["O", 0.6586, 0.5218, 0.1095], ["O", 0.3313, 0.7305, 0.0078], ["O", 0.8486, 0.1253, 0.1165], ["O", 0.0571, 0.5275, 0.9185], ["O", 0.1261, 0.3165, 0.7686], ["Al", 0.3035, 0.8113, 0.1525], ["Ti", 0.5895, 0.2227, 0.5796], ["O", 0.1575, 0.8369, 0.8253], ["O", 0.3488, 0.9214, 0.5054], ["O", 0.0195, 0.8998, 0.6315], ["O", 0.4616, 0.7514, 0.5544], ["O", 0.7711, 0.7183, 0.5429], ["N", 0.1805, 0.2045, 0.2127], ["O", 0.2245, 0.9283, 0.0149], ["Ti", 0.7397, 0.4501, 0.7184], ["O", 0.6444, 0.2949, 0.7193], ["O", 0.133, 0.6009, 0.3498], ["Al", 0.0695, 0.8824, 0.0449], ["Ti", 0.9873, 0.0295, 0.2985], ["Al", 0.0807, 0.0231, 0.5633], ["N", 0.4662, 0.2862, 0.2434], ["O", 0.714, 0.4536, 0.5558], ["N", 0.3657, 0.1467, 0.0835], ["O", 0.557, 0.2733, 0.9985], ["O", 0.7564, 0.6987, 0.0159], ["O", 0.7226, 0.4083, 0.8985], ["Al", 0.3688, 0.2954, 0.3918], ["Ti", 0.3165, 0.8378, 0.8771], ["Al", 0.5351, 0.485, 0.5183], ["Ti", 0.4454, 0.1279, 0.9361], ["O", 0.4935, 0.0905, 0.6157], ["N", 0.496, 0.5781, 0.9237], ["O", 0.5047, 0.5154, 0.6635], ["Ti", 0.5802, 0.3662, 0.1416], ["N", 0.1209, 0.9778, 0.405], ["O", 0.2655, 0.3937, 0.2988], ["O", 0.7122, 0.6066, 0.7742], ["O", 0.5965, 0.1047, 0.853], ["O", 0.9967, 0.3344, 0.4915], ["O", 0.1441, 0.7967, 0.1887], ["Al", 0.8801, 0.3432, 0.9016], ["Al", 0.8392, 0.0613, 0.9745], ["Al", 0.0493, 0.6118, 0.0526], ["Ti", 0.4702, 0.6797, 0.4022], ["N", 0.9546, 0.1894, 0.3245], ["O", 0.1984, 0.5733, 0.1147], ["O", 0.7227, 0.7575, 0.2614], ["O", 0.626, 0.9145, 0.4572], ["N", 0.3523, 0.1888, 0.8181], ["N", 0.6173, 0.8659, 0.7168], ["O", 0.3035, 0.4808, 0.8296], ["Al", 0.8464, 0.816, 0.9499], ["Al", 0.9669, 0.5563, 0.3129], ["O", 0.9827, 0.1442, 0.5828], ["O", 0.2228, 0.2801, 0.4716], ["Al", 0.8895, 0.2135, 0.4778], ["Ti", 0.2778, 0.5641, 0.2673], ["Ti", 0.5248, 0.9125, 0.5878], ["Ti", 0.6589, 0.5713, 0.9489], ["O", 0.3892, 0.1335, 0.3912], ["Ti", 0.4571, 0.1104, 0.2343], ["O", 0.854, 0.7918, 0.7916], ["O", 0.7311, 0.9375, 0.954]]}, "run_times": ["r²SCAN and HSE06 on the channel's crystal in our DFT code (4 atoms): 11 s on 16 vCPUs (Intel Xeon).", "melt, quench and vibrations of the glass with PET-MAD, 6 runs (114 atoms): 3,258 to 14,313 s each on 4 vCPUs (AMD EPYC).", "r²SCAN relaxation of the glass in our DFT code, 6 runs (114 atoms): 210 to 437 s each on 16 vCPUs (AMD EPYC, Intel Xeon).", "levels of the glass in our DFT code, once with HSE06 and twice with dielectric-dependent PBE0, 6 runs (114 atoms): 281 to 452 s each on 16 vCPUs (AMD EPYC, Intel Xeon).", "melt and quench of the insulator on the channel with PET-MAD, 10 runs (295 atoms): 728 to 14,176 s each on 16 vCPUs (AMD EPYC, Intel Xeon).", "r²SCAN relaxation of the stack in our DFT code, 10 runs (385 atoms): 306 to 834 s each on 16 vCPUs (AMD EPYC, Intel Xeon)."]}